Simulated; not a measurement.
{"material": "amorphous Si₇₉Sr₁₆Mg₅ oxynitride with 54% N", "nominal_atomic_percent": {"Mg": 2.08, "N": 31.59, "O": 26.91, "Si": 32.79, "Sr": 6.64}, "how_its_cells_were_made": "The learned potential PET-MAD-S 1.6 cooled 6 melts of about 101 atoms (starting temperature 3800 to 4300 K) at 84 to 94 K/ps, with its pressure corrected to DFT's, to 45% of their starting temperature, and then to 300 K in a few ps. VASP, in r²SCAN+rVV10 without spin, then relaxed each glass's atoms and volume at 0 K. Springs kept the hot anions from pairing. So fast a quench leaves more disorder than a real glass has, and the composition may really crystallise or unmix.", "cell": "Number 6 of 6. One cell's values scatter about the glass's.", "atoms_in_the_cell": {"Mg": 3, "N": 32, "O": 27, "Si": 33, "Sr": 6}, "structure": {"method": "A learned potential's quench, last relaxed in r²SCAN+rVV10 by our DFT code.", "cubic_cell_side_angstrom": 10.995, "positions_angstrom": {"Mg": [[7.0, 0.87, 8.08], [1.36, 7.29, 1.38], [2.14, 4.0, 5.69]], "N": [[7.88, 10.02, 8.35], [0.03, 0.34, 1.75], [9.14, 10.3, 2.73], [3.58, 2.78, 9.4], [2.47, 8.46, 4.99], [10.12, 1.36, 4.47], [8.43, 10.39, 5.56], [0.21, 8.9, 8.62], [8.13, 4.03, 8.81], [8.03, 8.1, 10.6], [3.59, 5.61, 9.36], [0.47, 4.62, 4.63], [7.16, 7.99, 6.51], [0.3, 7.29, 3.68], [9.14, 6.59, 1.93], [10.69, 6.0, 7.17], [1.83, 4.07, 7.67], [4.85, 6.3, 6.21], [2.2, 7.94, 10.47], [8.16, 1.84, 6.81], [2.14, 10.47, 7.07], [4.38, 8.79, 6.48], [10.63, 8.56, 0.53], [8.33, 3.54, 0.34], [1.61, 2.0, 0.3], [4.93, 1.64, 2.98], [2.23, 7.27, 7.58], [10.72, 3.69, 9.35], [6.1, 4.94, 10.53], [2.03, 5.62, 2.41], [8.9, 10.82, 10.92], [0.01, 8.64, 6.19]], "O": [[9.15, 5.83, 4.62], [6.41, 2.2, 9.74], [3.61, 10.97, 4.71], [5.54, 7.81, 4.16], [5.08, 0.55, 8.43], [6.18, 8.03, 1.68], [4.22, 6.24, 1.0], [5.37, 7.51, 10.12], [3.4, 3.82, 0.88], [10.5, 0.32, 7.07], [9.55, 3.9, 6.38], [4.37, 1.27, 0.08], [6.73, 9.99, 3.46], [4.69, 4.5, 2.87], [4.47, 9.84, 2.48], [0.58, 10.05, 4.01], [1.42, 10.45, 10.64], [2.52, 5.97, 5.15], [2.55, 0.36, 2.22], [9.43, 5.94, 10.35], [5.4, 3.6, 4.98], [2.88, 3.06, 4.17], [7.0, 4.59, 6.64], [4.49, 3.91, 7.29], [8.59, 8.14, 4.08], [0.9, 6.01, 9.43], [6.35, 9.9, 10.64]], "Si": [[3.34, 4.16, 8.42], [5.64, 7.8, 5.85], [2.32, 6.75, 9.24], [7.9, 9.4, 6.83], [4.85, 1.67, 9.53], [9.55, 6.97, 3.5], [3.14, 9.85, 5.81], [0.51, 9.99, 7.19], [5.65, 8.88, 2.98], [0.82, 8.61, 4.68], [1.37, 5.89, 3.95], [10.51, 0.13, 3.41], [8.23, 9.69, 3.99], [3.92, 0.3, 3.14], [0.83, 8.94, 10.23], [7.1, 3.68, 10.14], [10.23, 5.15, 5.66], [3.52, 5.07, 1.89], [8.19, 3.49, 7.16], [8.02, 9.78, 9.99], [9.33, 0.91, 5.92], [0.47, 7.54, 7.44], [1.51, 0.49, 0.97], [9.85, 10.21, 1.14], [0.45, 4.83, 8.37], [6.41, 8.32, 0.11], [5.43, 4.67, 6.2], [3.15, 2.49, 0.06], [9.35, 7.24, 0.41], [4.81, 5.94, 10.48], [4.45, 3.05, 3.76], [3.21, 7.24, 6.1], [9.36, 4.23, 10.11]], "Sr": [[3.86, 9.49, 8.87], [6.88, 0.92, 1.39], [0.74, 2.95, 2.79], [7.6, 6.47, 8.47], [7.08, 5.13, 2.02], [0.96, 1.71, 8.79]]}}, "density": {"method": "The volume that VASP's r²SCAN+rVV10 gave after the learned potential's quench.", "known_error": "It was 4% from the measured density (root mean square) in 45 oxide glasses and dense films.", "g_per_cm3": 3.01}, "thermal_conductivity": {"method": "Calculated by the harmonic theory of Allen and Feldman, in r²SCAN+rVV10 without spin, by our plane-wave PAW DFT code. That relaxed the cell's atoms again at its volume, to 0.003 eV/Å, and found its force constants by perturbation theory, at 500 eV and Γ. They were interpolated to 4×4×4 wavevectors, with the long-ranged forces of the Born charges. A mode's diffusivity sums its couplings to the others by the heat flux, and we gave that sum's delta function a Gaussian's standard deviation of 1.5 meV, which is four spacings of the lower half of the modes. The modes have Bose–Einstein statistics, and the structure is frozen at every temperature. Anharmonicity, the long free paths of sound waves, any electrons' heat and a film's interfaces are left out.", "known_error": "It usually reads low, and it failed its check on films. For about 55 bulk oxide glasses at room temperature, it gave a median 0.8 of the measured value, and 0.65 to 1.1 for eight in ten. About a quarter of those were measured as diffusivities, which we multiplied by our own heat capacities. For 19 oxide and nitride films the median was 0.8 too, but that range was 0.5 to 1.6, and it predicted the changes between one laboratory's films no better than assuming none. In–Zn and In–Ga–Zn oxides read 0.45 to 0.75, and no oxide of Hf or Zr could be checked. Other temperatures are nearly unchecked, and the cold values can be much lower still, as Si₃N₄'s was at 100 K.", "cautions": ["Some of these results are doubtful; see the notes after them."], "at_300_k_w_per_m_k": 0.913, "along_x_y_and_z_at_300_k_w_per_m_k": [0.933, 0.773, 1.03], "by_temperature_w_per_m_k": {"100 K": 0.391, "150 K": 0.585, "200 K": 0.728, "250 K": 0.834, "300 K": 0.913, "400 K": 1.02, "500 K": 1.08, "600 K": 1.13}, "notes_on_the_results": {"cautions": ["In this cell, some interpolated modes away from Γ are imaginary, and are left out."]}}, "dielectric_response": {"method": "Perturbation theory in r²SCAN+rVV10 by our DFT code, on a shifted 2×2×2 mesh, with the ions' part from the harmonic modes at Γ. One soft mode can dominate that part in a cell.", "known_error": "These weren't themselves checked against measurements. In 356 oxide cells both constants were a median 2% above those of a method in VASP, whose static constant erred by about 25% against measured oxides. That one was 1.6 to 1.8 times too high for five of nine films with much La or Zr, and only 0.4 to 0.6 of the four highest measured constants, those of Nb₂O₅, SrTa₂O₆, LaLuO₃ and a bismuth borate.", "electronic_dielectric_constant": 3.19, "static_dielectric_constant": 9.74, "mean_born_charges_e": {"Mg": 1.99, "N": -2.23, "O": -1.92, "Si": 3.1, "Sr": 2.47}}, "run_times": ["r²SCAN+rVV10 relaxation, perturbation theory with a field and Allen–Feldman sums in our DFT code (101 atoms): 404 s on 16 vCPUs (AMD EPYC)."]}